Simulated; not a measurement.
{"material": "amorphous Si₅₉Zr₂₂Al₁₉ oxynitride with 59% N", "family": "silicate glasses and oxynitrides", "design": {"base": "Si", "second": "Zr", "second_percent": 22, "third": "Al", "third_percent": 19, "fourth": null, "fourth_percent": 0, "nitrogen": 59}, "nominal_atomic_percent": {"Al": 7.69, "N": 35.12, "O": 24.41, "Si": 23.88, "Zr": 8.9}, "method": "One cell of this glass, which learned potentials quenched from the melt and DFT then relaxed. One cell's values scatter about the glass's. Springs kept the hot anions from pairing. So fast a quench leaves more disorder than a real glass has, and the composition may really crystallise or unmix. VASP then calculated the cells in r²SCAN+rVV10 at one k-point, without spin. A cell counts as relaxed if no force is over 0.15 eV/Å. A learned potential proposes how the ions follow a strain or a field, and directions in which it slides are pinned. That can leave one cell's modulus a fifth too high. The moduli are Voigt's averages, an upper bound. Neighbours are counted within 1.32 times the cation's usual distance to its three nearest anions, and their means are over the cations. The mean bond length averages each kind of bond's median. The formation energy is from the elements' crystals and molecules, whose runs had their own cutoff and k-meshes, with no correction. The electrons' responses are plain r²SCAN's. The spectrum is of independent electrons on a finer mesh, with the empty bands raised by HSE06's shift. Tauc's line is fitted where α is 30,000 to 200,000 per cm, and no gap is given where it ends well below the cells' lowest transitions. The index is at 633 nm, from ε∞ in a finite field, with that spectrum's dispersion.", "check_against_measurements": {"summary": "Against measurements on dense films and bulk glasses of oxides and oxynitrides, this method's mean error, and its root-mean-square error in a change, were: density 1% low and 5% (45 cases); Young's modulus 18% low and 21% (29 cases); index 1% high and 3% (34 cases); dielectric constant κ 3% low and 37% (76 cases); Tauc gap 13% low and 23% (31 cases, and 1 with no value). Over amorphous materials of all sorts, they were 1% high and 2% for 50 bond lengths, and 1% high and 13% for 53 coordination numbers. No formation energy or thermal conductivity was compared.", "properties": {"density": {"bar": "met", "least_change_taken_as_resolved": "12%"}, "Young's modulus": {"bar": "missed, with an error in a change of 21% (23% among films), against a bar of 11% and 64% for predicting no change", "least_change_taken_as_resolved": "26%"}, "refractive index": {"bar": "missed, with an error in a change of 4.1% among films, against a bar of 3.5% and 19% for predicting no change", "least_change_taken_as_resolved": "7%"}, "dielectric constant κ": {"bar": "missed, with an error in a change of 37% (45% among films), against a bar of 15% and 90% for predicting no change", "least_change_taken_as_resolved": "45%"}, "Tauc gap": {"bar": "missed, with an error in a change of 23%, against a bar of 9% and 39% for predicting no change", "least_change_taken_as_resolved": "26%"}, "mean bond length": {"bar": "missed, with an error in a change of 2.7% among films, against a bar of 2% and 22% for predicting no change", "least_change_taken_as_resolved": "4%"}, "mean coordination number": {"bar": "missed, with an error in a change of 13% (15% among films), against a bar of 10% and 69% for predicting no change", "least_change_taken_as_resolved": "17%"}}}, "atoms_in_the_cell": {"Al": 7, "N": 35, "O": 24, "Si": 24, "Zr": 9}, "density_g_per_cm3": 3.745, "youngs_modulus_gpa": 178.043, "mean_coordination": 4.55, "mean_bond_length_angstrom": 1.885, "formation_energy_ev_per_atom": -1.975, "static_dielectric_constant": 12.404, "refractive_index": 2.085, "tauc_gap_ev": 3.626, "bulk_modulus_gpa": 118.071, "shear_modulus_gpa": 71.293, "electronic_dielectric_constant": 4.183, "hse06_gap_between_levels_at_gamma_ev": 3.656, "failures": [], "structure_from_the_learned_potential": {"cubic_cell_side_angstrom": 10.445, "positions_angstrom": {"Al": [[0.091, 9.027, 5.757], [9.075, 0.596, 9.666], [3.292, 4.202, 5.782], [7.853, 2.646, 1.687], [3.434, 7.112, 5.332], [5.017, 2.52, 1.737], [9.552, 0.132, 3.017]], "N": [[1.735, 3.364, 6.11], [8.33, 7.088, 8.938], [5.561, 8.155, 8.948], [3.016, 5.524, 4.546], [5.03, 6.814, 6.23], [10.045, 5.002, 4.87], [9.497, 3.86, 1.935], [8.39, 6.491, 2.587], [7.811, 6.199, 6.429], [2.924, 1.784, 8.283], [4.262, 10.21, 6.714], [4.542, 3.394, 0.049], [3.002, 0.959, 0.467], [7.231, 2.701, 5.752], [9.963, 2.222, 5.556], [7.72, 9.664, 10.021], [6.426, 1.681, 0.632], [4.535, 1.026, 2.787], [7.337, 4.13, 0.394], [10.339, 5.704, 10.056], [6.941, 9.389, 7.357], [0.459, 0.089, 9.918], [1.337, 9.942, 7.032], [2.613, 8.764, 4.847], [8.492, 4.187, 8.143], [6.32, 5.179, 4.375], [5.126, 9.537, 0.934], [2.269, 9.738, 2.121], [4.541, 2.812, 5.128], [5.196, 0.419, 9.029], [6.4, 3.201, 2.855], [8.619, 1.279, 7.889], [8.624, 9.135, 2.531], [9.668, 7.637, 4.83], [0.698, 7.968, 9.251]], "O": [[8.553, 1.596, 3.283], [0.54, 3.012, 8.794], [3.486, 3.338, 2.819], [9.439, 9.248, 7.144], [4.048, 4.163, 7.404], [0.365, 10.037, 4.2], [0.402, 1.14, 2.026], [1.321, 3.169, 0.76], [3.742, 7.252, 0.1], [6.919, 7.799, 4.43], [6.335, 2.762, 8.368], [4.567, 5.637, 2.207], [1.017, 3.331, 3.487], [6.107, 5.517, 8.554], [8.233, 0.211, 5.323], [0.238, 7.376, 1.654], [2.894, 7.697, 7.082], [8.988, 1.88, 0.379], [2.579, 5.439, 9.238], [1.95, 5.512, 2.039], [6.47, 7.178, 0.857], [2.456, 1.031, 4.373], [2.823, 9.534, 9.122], [10.368, 6.413, 7.192]], "Si": [[1.431, 0.352, 0.893], [3.264, 5.054, 2.943], [0.413, 2.872, 2.05], [3.685, 1.984, 3.865], [8.378, 7.888, 3.695], [7.31, 8.465, 8.77], [5.33, 9.572, 7.844], [6.153, 3.529, 4.54], [7.622, 5.659, 8.038], [10.083, 6.78, 8.756], [6.17, 3.165, 10.057], [3.853, 10.414, 1.686], [3.491, 0.568, 9.334], [8.478, 1.796, 4.937], [6.465, 6.514, 5.397], [1.206, 9.461, 8.742], [6.226, 0.129, 0.027], [7.81, 2.799, 7.473], [8.263, 10.311, 6.919], [9.441, 6.246, 5.845], [0.44, 3.547, 5.047], [5.175, 7.959, 0.233], [2.001, 9.956, 3.823], [2.858, 9.281, 6.497]], "Zr": [[10.313, 5.605, 2.865], [8.763, 7.764, 0.972], [2.64, 3.493, 9.654], [4.334, 6.292, 8.142], [6.557, 5.349, 2.191], [1.707, 6.752, 0.268], [9.507, 3.861, 10.053], [0.88, 1.893, 7.233], [4.649, 2.062, 7.222]]}}, "structure_relaxed_by_dft": {"cubic_cell_side_angstrom": 10.429, "positions_angstrom": {"Al": [[0.095, 9.009, 5.74], [9.068, 0.599, 9.658], [3.28, 4.181, 5.784], [7.853, 2.65, 1.693], [3.416, 7.095, 5.331], [5.012, 2.523, 1.73], [9.533, 0.131, 3.003]], "N": [[1.729, 3.339, 6.117], [8.317, 7.071, 8.933], [5.554, 8.141, 8.938], [3.001, 5.505, 4.554], [5.016, 6.823, 6.227], [10.035, 4.992, 4.866], [9.491, 3.861, 1.935], [8.366, 6.48, 2.581], [7.795, 6.189, 6.417], [2.921, 1.783, 8.257], [4.251, 10.192, 6.691], [4.538, 3.41, 0.048], [3.0, 0.959, 0.453], [7.214, 2.698, 5.75], [9.939, 2.221, 5.55], [7.719, 9.651, 10.002], [6.426, 1.689, 0.621], [4.521, 1.032, 2.768], [7.333, 4.142, 0.397], [10.332, 5.704, 10.048], [6.931, 9.367, 7.339], [0.466, 0.098, 9.889], [1.334, 9.934, 7.014], [2.591, 8.734, 4.834], [8.486, 4.184, 8.132], [6.291, 5.17, 4.376], [5.121, 9.526, 0.925], [2.261, 9.726, 2.111], [4.536, 2.794, 5.125], [5.189, 0.414, 9.003], [6.398, 3.198, 2.851], [8.618, 1.271, 7.873], [8.603, 9.12, 2.506], [9.65, 7.623, 4.813], [0.686, 7.96, 9.243]], "O": [[8.544, 1.601, 3.27], [0.529, 2.997, 8.794], [3.496, 3.342, 2.821], [9.431, 9.225, 7.133], [4.054, 4.147, 7.397], [0.354, 10.018, 4.189], [0.404, 1.133, 2.017], [1.342, 3.157, 0.774], [3.727, 7.246, 0.124], [6.901, 7.787, 4.417], [6.337, 2.759, 8.358], [4.553, 5.661, 2.212], [1.024, 3.303, 3.495], [6.09, 5.499, 8.54], [8.211, 0.208, 5.304], [0.244, 7.38, 1.663], [2.879, 7.682, 7.072], [8.982, 1.886, 0.381], [2.572, 5.437, 9.221], [1.946, 5.498, 2.041], [6.46, 7.162, 0.849], [2.452, 1.014, 4.364], [2.818, 9.509, 9.094], [10.357, 6.41, 7.178]], "Si": [[1.434, 0.351, 0.882], [3.261, 5.049, 2.95], [0.418, 2.867, 2.055], [3.682, 1.973, 3.862], [8.358, 7.883, 3.677], [7.302, 8.45, 8.754], [5.319, 9.549, 7.817], [6.134, 3.519, 4.533], [7.607, 5.648, 8.025], [10.071, 6.766, 8.741], [6.165, 3.184, 10.041], [3.846, 10.4, 1.675], [3.485, 0.559, 9.306], [8.457, 1.795, 4.925], [6.445, 6.507, 5.391], [1.198, 9.441, 8.719], [6.222, 0.137, 0.021], [7.812, 2.797, 7.459], [8.253, 10.285, 6.901], [9.423, 6.235, 5.835], [0.444, 3.535, 5.049], [5.167, 7.95, 0.234], [1.989, 9.93, 3.809], [2.85, 9.265, 6.477]], "Zr": [[10.303, 5.613, 2.878], [8.735, 7.732, 0.95], [2.638, 3.484, 9.638], [4.319, 6.283, 8.134], [6.537, 5.346, 2.192], [1.709, 6.746, 0.287], [9.488, 3.87, 10.049], [0.856, 1.867, 7.234], [4.667, 2.059, 7.219]]}}, "run_times": ["melt and quench on the learned potential PET-MAD-S 1.6 (with VASP's single points, to correct its pressure), 6 runs (96 to 104 atoms): 6,141 to 6,569 s each on 4 vCPUs (AMD EPYC).", "r²SCAN+rVV10 relaxation in VASP, 6 runs (96 to 104 atoms): 195 to 437 s each on 16 vCPUs (AMD EPYC, Intel Xeon).", "r²SCAN response to a field in VASP, 4 runs (99 to 101 atoms): 693 to 1,653 s each on 16 vCPUs (AMD EPYC, Intel Xeon).", "r²SCAN+rVV10 force constants in VASP, 4 runs (99 to 101 atoms): 460 to 560 s each on 16 vCPUs (AMD EPYC).", "r²SCAN+rVV10 elastic constants in VASP, 6 runs (96 to 104 atoms): 600 to 874 s each on 16 vCPUs (AMD EPYC, Intel Xeon).", "HSE06 levels in VASP, 4 runs (99 to 101 atoms): 108 to 190 s each on 16 vCPUs (AMD EPYC, Intel Xeon).", "r²SCAN optical spectrum in VASP, 4 runs (99 to 101 atoms): 365 to 657 s each on 16 vCPUs (AMD EPYC, Intel Xeon)."]}